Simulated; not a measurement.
{"formula": "CsGeI3", "space_group": "R3m", "property": "an insulator's gap by GW with its levels iterated, and r²SCAN's screening held", "method": {"name": "evGW₀, starting from the crystal as relaxed in r²SCAN+rVV10", "program": "VASP 6.6.1; our DFT code", "as_run": ["evGW₀, by VASP on top of our DFT code's G₀W₀, on the structure that r²SCAN+rVV10 relaxed in our DFT code, without spin–orbit coupling or phonons. The levels in G are iterated, while the orbitals and the screening stay r²SCAN's."], "by_quantity": ["band gap, least direct gap: evGW₀"], "in_general": "The quasiparticle levels are put back into the Green's function until they reproduce themselves, while the orbitals and the screening stay r²SCAN's. That suits s and p semiconductors, and fails where r²SCAN's bands are poor. Spin–orbit coupling and phonons are left out. On nine simple solids it missed measured gaps, with phonons' effect removed, by 0.1 eV on average and 0.4 at worst. Our DFT code calculates the first step and VASP the further cycles. Our own scripts extrapolate the first step in plane waves and k-points, add the cycles' change, and interpolate onto denser bands."}, "notes": ["evGW₀, by VASP on top of our DFT code's G₀W₀, on the structure that r²SCAN+rVV10 relaxed in our DFT code, without spin–orbit coupling or phonons. The levels in G are iterated, while the orbitals and the screening stay r²SCAN's.", "Spin–orbit coupling on I can narrow the gap by tenths of an eV or more where its p or d states form a band edge, above all a degenerate one."], "values": {"band_gap_by_evGW₀_in_eV": 1.51, "least_direct_gap_by_evGW₀_in_eV": 1.51}, "structure": {"cell": {"a": 8.322, "c": 10.51}, "sites": [["Cs", "3a", 0, 0, 0], ["Ge", "3a", 0, 0, 0.4682], ["I", "9b", 0.1657, 0.8343, 0.3367]], "relaxed_in": "r²SCAN+rVV10", "starting_structure": "a measured one from the Crystallography Open Database"}, "notes_on_the_results": {"notes": ["Band gap by evGW₀: 1.51 eV, direct, at the zone-boundary point k = (0, 0, 1.5). Here k is in the reciprocal axes of the conventional cell.", "Between the two edge states r²SCAN gives a gap of 0.84 eV, one step of GW from it gives 1.43 and evGW₀ gives 1.51.", "One step keeps only the share Z of the correction, 0.77 at the top and 0.76 at the bottom, and iterating the levels restores part of the rest.", "Convergence: the first step is our DFT code's, extrapolated in its k-mesh and basis, with a remainder that is fitted to higher cutoffs in small cells. What the cycles add to it is VASP's, on 16 k-points with the screening cut off at 100 eV. The numerical error is about ±0.09 eV, its largest part from the first step's extrapolations."], "on_the_method": {"caveats": ["The numerical error is about ±0.09 eV, its largest part from the first step's extrapolations."], "uncertainty_of_the_calculation": {"band gap": "0.09 eV"}}}, "run_times": {"this_calculation": ["Our DFT code, G₀W₀@r²SCAN quasiparticle energies with their ground state, 5 runs (5 atoms): from 32 s (2 k-points, 514 bands, 100 eV screening cutoff) to 11 min (2 k-points, 2,037 bands, 260 eV screening cutoff) on 4 vCPUs, summing to 22 min.", "Our DFT code, G₀W₀@r²SCAN quasiparticle energies with their ground state, 2 runs (5 atoms, 514 bands, 100 eV screening cutoff): 3.7 min (4×4×4 k-mesh) and 18 min (128 k-points) on 16 vCPUs (AMD EPYC).", "Our DFT code, r²SCAN+rVV10 single point with band energies (5 atoms, 108 k-points, bands at 19 k-points): 21 s on 4 vCPUs (Intel Xeon)."]}}